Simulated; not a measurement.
{"formula": "MgS2", "space_group": "Pa-3", "property": "large polarons", "method": {"name": "r²SCAN, by Fröhlich's model and Feynman's solution of it, from the band masses, the Born charges and the vibrations at Γ", "program": "dft", "known_error": "In our tests on six simple semiconductors and halides, the electrons' coupling lay within 20% of the value that follows from measurements in five (listed by Devreese, arXiv:cond-mat/0004497) and was half of it in CuCl (whose measured phonon we took from memory), and holes, edges of d or f bands and compounds of Pb, Bi or Po weren't tested."}, "notes": ["Masses are in electron masses, at the polar phonons' energy from each band edge, and α is the Fröhlich coupling. The model leaves out short-range forces, which can trap a carrier whatever its α.", "Here k is in the reciprocal vectors of the cell that is given.", "The remaining notes are on the crystal's structure and ground state.", "The gap in r²SCAN is typically 20 to 30% too narrow, by our tests."], "structure": {"cell": {"a": 6.108}, "sites": [["Mg", "4a", 0, 0, 0], ["S", "8c", 0.4011, 0.4011, 0.4011]], "relaxed_in": "r²SCAN", "starting_structure": "a calculated one from the Alexandria database"}, "values": {"electron_frohlich_coupling": 1.28, "electron_polaron_binding_meV": 57, "electron_polaron_mass_m_e": 1.1, "hole_frohlich_coupling": 1.78, "hole_polaron_binding_meV": 79, "hole_polaron_mass_m_e": null, "mean_longitudinal_polar_phonon_meV": 44}, "ground_state": {"method": "r²SCAN", "program": "dft", "energy_above_hull_meV_per_atom": 5, "magnetic_order": "none"}, "notes_on_the_results": {"notes": ["ε∞ is 5.14 and ε₀ is 8.56, and 1/ε∞ − 1/ε₀, as a mean over directions, is 0.0778. The longitudinal polar modes that screen most lie at about 45 meV.", "Electrons, at a point near k = (0.26, 0.26, 0.26): the conductivity mass is 0.83, and α uses ⟨√m⟩² = 0.87. Summed over the polar modes, α is 1.28, and with a mean phonon of 44 meV the length √(ħ/2mω) is 10.0 Å. The polaron is bound by 56.9 meV, and its mass is 1.1. With the band's anisotropy, the coupling adds to the polaron's mass, to first order, as α = 1.43 would in a round band. Another valley at Γ, 0.11 eV further from the gap, is left out.", "Holes, at Γ: the conductivity mass is 1.1, and α uses ⟨√m⟩² = 1.7, over 2 bands. Summed over the polar modes, α is 1.78, and with a mean phonon of 44 meV the length √(ħ/2mω) is 7.3 Å. The polaron is bound by 79.3 meV, and its mass is 1.6. The bands' mixing, which is left out, would make the polaron heavier. By direction and band, the masses run from about 0.50 to 17 or more, so one mass stands for them only roughly. The band is no ellipsoid, and by a rough estimate its warping could change the polaron's mass by over a fifth. So the polaron's mass counts as no value.", "Each band within 0.12 eV of an edge is calculated out to 0.4 Å⁻¹ from it, and interpolated smoothly between the calculated directions. The conductivity mass is from the carriers' mean squared speed in those bands, by Boltzmann's weights. Their kT is set to two fifths of the phonons' energy, so that a parabolic band's current would be carried at that energy.", "For the coupling and the range of masses, a band is taken as a parabola in each direction, which understates α and the polaron's mass where it flattens further out. Where it doesn't reach the phonons' energy, the parabola is fitted where it comes nearest to that, and is rough. In the coupling, a split-off band counts by its Boltzmann factor at 300 K, or is left out if it's over 0.04 eV away and flat in some direction. A polaron's mass is the conductivity mass times the factor that Feynman's whole solution gives for the ellipsoid that best fits its band."]}, "run_times": {"this_property": ["r²SCAN DFPT Γ-point phonons, permittivity and Born charges with their ground state (12 atoms, 5×5×5 k-mesh, further k-points of its own for the field's response): 20 s on 16 vCPUs (AMD EPYC).", "r²SCAN single point with band energies (12 atoms, 54 k-points, bands at 133 k-points): 7 s on 16 vCPUs (AMD EPYC).", "r²SCAN single point with band energies, 3 runs (12 atoms, 54 k-points): from 4 s (bands at 2 k-points) to 10 s (bands at 56 k-points) on 4 vCPUs (AMD EPYC), summing to 19 s.", "Together these used 8.5 vCPU-minutes."]}}